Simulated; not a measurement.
{"formula": "LiMgScBr6", "space_group": "P-31c", "property": "effective masses", "method": {"name": "r²SCAN+rVV10 without spin–orbit coupling or phonons, as the bare bands' conductivity masses, averaged over each edge's carriers at 300 K", "program": "The DFT code and BoltzTraP2 26.3.1"}, "notes": ["A carrier's mass is the harmonic mean over directions.", "The distance to the next band is the least at one k-point, among the states within 0.1 eV of the edge.", "The remaining notes are on the crystal's structure and ground state.", "The gap of a halide in r²SCAN+rVV10 is typically 25 to 35% too narrow, by our tests."], "caution": "Some of these results are doubtful; see the notes after them.", "structure": {"cell": {"a": 6.656, "c": 12.3}, "sites": [["Li", "2b", 0, 0, 0], ["Mg", "2c", "1/3", "2/3", 0.25], ["Sc", "2d", "2/3", "1/3", 0.25], ["Br", "12i", 0.0017, 0.3459, 0.6272]], "relaxed_in": "r²SCAN+rVV10", "starting_structure": "a calculated one from the Alexandria database"}, "values": {"electron_mass_mₑ": 5.6, "electron_masses_by_direction_mₑ": {"in the ab plane": 3.9, "along c": 44}, "electron_density_of_states_mass_mₑ": 13, "effective_density_of_conduction_states_at_300_K_per_cm3": 1.1e+21, "conduction_bottom_at": "M", "distance_to_the_next_conduction_band_eV": 0.0, "hole_mass_mₑ": 1.4, "hole_masses_by_direction_mₑ": {"in the ab plane": 5.6, "along c": 0.56}, "hole_density_of_states_mass_mₑ": 2.5, "effective_density_of_valence_states_at_300_K_per_cm3": 9.9e+19, "valence_top_at": "Γ", "distance_to_the_next_valence_band_eV": 0.08}, "ground_state": {"method": "r²SCAN+rVV10", "program": "dft", "energy_above_hull_meV_per_atom": 23, "magnetic_order": "none"}, "notes_on_the_results": {"on_the_method": {"known_error": "We have no test on bands as narrow as its electrons', whose masses depend strongly on the functional, and whose real carriers often hop as small polarons, while in our tests the holes' masses of nine semiconductors were 13% off HSE06's."}}, "run_times": {"this_property": ["r²SCAN+rVV10 single point with band energies, 5 runs (18 atoms, 32 k-points): from 4 s (bands at 24 k-points) to 68 s (bands at 320 k-points) on 16 vCPUs, summing to 2.0 min.", "BoltzTraP2, band interpolation and Boltzmann transport (18 atoms, 13 bands, 258 irreducible k-points): 4 s on 4 vCPUs (AMD EPYC).", "Together these used 32 vCPU-minutes."]}}